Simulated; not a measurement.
{"formula": "Y3Cu3Sb4", "space_group": "I-43d", "property": "point defect", "of": {"defect": "Cu vacancy"}, "method": {"name": "HSE06 supercell at one k-point, with the atoms held where r²SCAN left them after a search in PBEsol, and corrected for its size", "program": "VASP 6.6.1, with our DFT code for the band gap and the permittivities, and pydefect 0.10.1 for the correction"}, "notes": ["A shallow level's depth isn't the hybrid's own, since the model takes its mass and permittivity from the study in r²SCAN."], "caution": "Some of these results are doubtful; see the notes after them.", "structure": {"cell": {"a": 9.569}, "sites": [["Y", "12a", 0.375, 0, 0.25], ["Cu", "12b", 0.875, 0, 0.25], ["Sb", "16c", 0.0782, 0.0782, 0.0782]], "relaxed_in": "r²SCAN", "starting_structure": "a calculated one from the Materials Project"}, "values": {"host_band_gap_eV": 0.63, "stable_charges": [0, -1], "transition_levels": [{"charges": "0/-1", "above_valence_band_eV": 0.01, "below_conduction_band_eV": 0.61, "kind": "shallow acceptor"}]}, "ground_state": {"method": "r²SCAN", "program": "our DFT code", "energy_above_hull_meV_per_atom": 8, "magnetic_order": "none"}, "notes_on_the_results": {"notes": ["Charges from +1 to −1 were calculated, in a supercell of 60 atoms whose images lie 9.6 Å apart. There, at one mean-value k-point, away from Γ, VASP relaxed five defect structures with PBEsol, and then, with r²SCAN, the best at each charge that the defect held. A relaxation stops, often at its first step in the second functional, once it is predicted to gain under 4 meV more in the first or 8 meV in the second, and that gain is counted. One that runs out of steps may have up to 50 meV left. The size correction (after Kumagai and Oba) uses a static permittivity of 28, from our DFT code's perturbation theory with r²SCAN. That functional gives this crystal a direct gap of only 0.48 eV, so the permittivity is a rough one, from a coarse k-mesh that avoids the points of high symmetry.", "VASP then ran HSE06 on two of the defect's structures and on the perfect cell, with the atoms held. Those are the states that were stable in r²SCAN or might become so, and the hybrid hasn't tested any other charge. The valence-band top is the perfect cell's highest level, moved by r²SCAN's step from its k-point to the true top, and the gap of 0.6 eV is HSE06's by our DFT code. These values leave out spin–orbit coupling, which narrows the ground state's gap by 0.09 eV.", "As the Fermi level rises through the gap, the defect's charge goes from 0 to −1. (0/−1) is shallow: no deeper state of its hole was found, and a hydrogen-like model with a calculated band mass of 0.74 free-electron masses binds it by roughly 0.013 eV. No positive state was found to be stable in the gap.", "Counting from the valence-band top, the study from r²SCAN's energies, in the same gap, has (0/−1) shallow, about 0.013 eV from the valence-band top by a hydrogen-like model.", "At a charge of −1, its 4 nearest Sb (at first 2.65 Å away) move by under 0.05 Å on average, and its 4 nearest Y (at first 2.93 Å away) move about 0.15 Å inwards.", "In HSE06 some of the charge is in a band at a charge of 0, so that state is left out.", "These further numbers aren't settled. A state at a charge of 0 isn't counted, since some of the charge is in a band. If it is counted, then by HSE06's own states, at 0 and −1, (0/−1) lies 0.10 eV above the valence-band top. The energy of so spread a hole depends on the cell. At its one k-point, the perfect crystal's highest filled level lies 0.15 eV below the valence-band top, and the hole gains up to 0.10 eV by exchange with itself.", "The remaining notes are on the crystal's structure and ground state.", "In r²SCAN, a gap as narrow as this crystal's is often half the real one, or less."], "on_the_method": {"known_error": "This sort of defect wasn't checked systematically, but donors' levels deeper than 0.1 eV were 0.3 eV from measured ones on average, and anion vacancies' 0.5 eV."}}, "run_times": {"this_property": ["Our DFT code, r²SCAN single point (20 atoms, 3×3×3 k-mesh): 8 s on 4 vCPUs (Intel Xeon 6975P-C).", "Our DFT code, HSE06 single point with band energies (20 atoms, 32 k-points, bands at 1 k-point): 2.5 min on 16 vCPUs (AMD EPYC).", "Our DFT code, r²SCAN single point with band energies (20 atoms, 4×4×4 k-mesh, bands at 4 k-points): 22 s on 4 vCPUs (AMD EPYC).", "Our DFT code, r²SCAN DFPT permittivity and Born charges with their ground state (20 atoms, 3×3×3 k-mesh): 4.9 min on 16 vCPUs (AMD EPYC).", "Our DFT code, r²SCAN DFPT Γ-point phonons with their ground state (20 atoms, 3×3×3 k-mesh): 21 min on 16 vCPUs (AMD EPYC).", "pydefect, finite-size charge corrections, 5 runs: 2 to 4 s each on 4 vCPUs, summing to 12 s.", "Its runs, timed or not, include those on the perfect crystal, and the semilocal search for the defect's structures."]}}